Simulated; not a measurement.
{"formula": "CoBi3", "space_group": "P2_1/c", "property": "surface energy and work function", "of": {"face": "(0 0 1)", "termination": "Bi, with Bi at 1.48 Å and CoBi at 2.53 Å beneath it as cut"}, "method": {"name": "r²SCAN+rVV10 on a slab", "program": "dft", "known_error": "In our r²SCAN tests on four faces of Fe and Ni, work functions were 0.25 to 1.0 eV too low, and Fe's mean surface energy matched measurement; other magnets' are untested."}, "notes": ["The slab was started in the crystal's magnetic order, and no other was tried at the face.", "The surface stress is rough: in our test on one face of a metal, it went from 0.8 to 1.9 N/m with the mesh and the thickness.", "Layers, chains or molecules can stay where the learned potential left them, with forces under the limit, so the outer atoms' moves are unsure.", "The moments are sizes, for each element's outermost atoms, however deep those lie. Each is within a sphere whose radius is about 0.4 of its atom's shortest bond, so a change in that bond at the face changes the value by that alone.", "The cut isn't flat, but goes round some atoms.", "The cut breaks no bond between nearest neighbours.", "The slab is bare and stoichiometric. A learned potential (PET-OMat) chose its cut and starting positions, from which r²SCAN+rVV10 relaxed it. A reconstruction may have been missed, and no other thickness was tried.", "The values leave out spin–orbit coupling.", "The remaining notes are on the crystal's structure and ground state.", "r²SCAN puts the magnetic metals Cr, Fe and Co too low in energy beside many of their compounds, so one that has been made can seem unstable, most of all where that element is among its competing phases.", "r²SCAN+rVV10 can give a metal moments that are too large, or that the real one lacks, and can choose the wrong order."], "structure": {"cell": {"a": 4.038, "b": 11.816, "c": 8.839, "beta": 94.97}, "sites": [["Co", "4e", 0.2347, 0.0223, 0.4116], ["Bi", "4e", 0.1738, 0.0971, 0.1273], ["Bi", "4e", 0.2598, 0.673, 0.0831], ["Bi", "4e", 0.2878, 0.0981, 0.7053]], "relaxed_in": "r²SCAN+rVV10", "starting_structure": "a calculated one from the Materials Project", "slab": {"atoms": 64, "thickness_A": 17.6, "surface_cell": {"a": 8.08, "b": 11.82, "gamma": 90.0}}}, "values": {"surface_energy_J_per_m2": 0.38, "work_function_eV": 3.93, "tensile_surface_stress_averaged_over_directions_N_per_m": 0.5, "outer_atoms_move_out_from_slab_middle_A": {"Bi": -0.13}, "moment_within_spheres_of_topmost_atoms_μB": {"Co": 0.6}, "their_moment_within_spheres_in_the_crystal_μB": {"Co": 0.63}}, "ground_state": {"method": "r²SCAN+rVV10", "program": "dft", "energy_above_hull_meV_per_atom": 133, "magnetic_order": "antiferromagnetic"}, "notes_on_the_results": {"notes": ["The remaining notes are on the crystal's structure and ground state.", "The crystal's relaxation began in space group Pnma with 16 atoms in the primitive cell, and didn't keep that symmetry.", "Another structure of this formula, one built by analogy with a form of CoSb₃, in space group Im-3, lies 12 meV per atom below the crystal."]}, "run_times": {"this_property": ["The learned potential PET-OMat, first guess at the structure, which DFT may not use (32 atoms): 9 s on 4 vCPUs (AMD EPYC).", "The learned potential PET-OMat, screening and relaxations of candidate slabs, 3 runs (at most 96 atoms): from 52 s (1 face) to 4.3 min (10 faces) on 16 vCPUs, summing to 6.0 min.", "r²SCAN+rVV10 relaxation in a fixed cell, 3 runs (spin-polarised, cell with vacuum): from 2.0 min (32 atoms, 25 k-points, 5 steps) to 6.0 min (64 atoms, 15 k-points, 6 steps) on 16 vCPUs (AMD EPYC), summing to 14 min.", "r²SCAN+rVV10 single point, 6 runs (spin-polarised): from 2.5 min (32 atoms, 280 k-points) to 8.6 min (64 atoms, 35 k-points, cell with vacuum) on 16 vCPUs (AMD EPYC), summing to 28 min.", "Together these used 13 vCPU-hours.", "These runs were for 3 cuts of its faces together."]}}